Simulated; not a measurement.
{"formula": "Fr2PbF4", "space_group": "I4/mmm", "property": "refractive index and optical absorption", "method": {"name": "r²SCAN with spin–orbit coupling, by independent particles, with the shift that would give HSE06's gap without the coupling, and without excitons, local fields or phonons", "program": "dft", "known_error": "In our tests it missed 15 measured gaps of compounds of Tl, Pb or Bi by 0.4 eV on average, mostly too low, and eight refractive indices were 4% too high."}, "notes": ["Each transition is smeared by 0.1 eV, which limits how well an onset is placed.", "In our tests on five halides of Tl or Pb, HSE06's gap with the coupling was 0.4 to 1.0 eV narrower than the measured one.", "The remaining notes are on the crystal's structure and ground state.", "Nearly all the compounds of Fr from which the hull is built are copies of like elements' compounds, so a missing competing phase is likelier than usual.", "Without spin–orbit coupling, the gap in r²SCAN of a halide of Tl or Pb is typically about 10% too narrow.", "With spin–orbit coupling a gap in r²SCAN is usually too narrow, so it needn't be nearer the real one than the gap without."], "values": {"refractive_index_at_long_wavelengths": 1.68, "electronic_permittivity": 2.83, "refractive_index_at_589_nm": 1.72, "refractive_index_at_589_nm_by_polarisation": {"across c": 1.72, "along c": 1.7}, "birefringence_at_long_wavelengths": 0.011, "birefringence_at_589_nm": 0.02, "abbe_number": 26, "onset_of_direct_absorption_at_1_per_μm_eV": 3.77, "onset_above_band_gap_eV": 0.05, "onset_of_direct_absorption_at_10_per_μm_eV": 5.03, "direct_absorption_at_589_nm_per_μm": 0, "efficiency_of_an_ideal_solar_cell_0.5_μm_thick_by_direct_absorption_percent": 0.3}, "structure": {"cell": {"a": 4.838, "c": 15.285}, "sites": [["Fr", "4e", 0, 0, 0.3526], ["Pb", "2a", 0, 0, 0], ["F", "4c", 0, 0.5, 0], ["F", "4e", 0, 0, 0.1592]], "relaxed_in": "r²SCAN", "starting_structure": "a guess, made by putting other elements into another crystal's structure, with its cell estimated from like compounds, by learned potentials and a fit to DFT's volumes"}, "ground_state": {"method": "r²SCAN", "program": "dft", "energy_above_hull_meV_per_atom": 3, "magnetic_order": "none"}, "notes_on_the_results": {"notes": ["Every transition is moved up by 0.70 eV, which without the coupling would make the least direct gap 4.55 eV, as in HSE06. The coupling narrows r²SCAN's least direct gap by 0.77 eV, to 3.08 eV, which the shift makes 3.77 eV. It narrows r²SCAN's band gap by 0.74 eV, and the same change turns the 4.46 eV in HSE06 into 3.72 eV.", "Some polarisation reaches 1 per μm at 3.77 eV, and at 3.91 eV all of them do, a spread of 0.14 eV. By axis, it is first reached at 3.77 eV across c and 3.91 eV along c.", "Up to 11 eV, the mean ε₂, smoothed by 0.1 eV, has 5 peaks, of which the lowest in energy and the most prominent are 1.7 at 5.5 eV, 1.5 at 6.4 eV, 2.0 at 7.5 eV and 1.8 at 8.4 eV.", "Without the coupling, by the same functional and shift, absorption would reach 1 per μm at 4.55 eV, which is 0.09 eV above its band gap of 4.46 eV; the spread between polarisations would be 0.64 eV; the index at 589 nm would be 1.69; the Abbe number would be 34.1; a film's efficiency would be 0.0%."]}, "run_times": {"this_property": ["r²SCAN single point (7 atoms, 75 k-points): 11 s on 4 vCPUs (Intel Xeon).", "HSE06 single point with band energies (7 atoms, 32 k-points, bands at 2 k-points): 6 s on 16 vCPUs (AMD EPYC).", "r²SCAN+SOC single point with band energies (7 atoms, 75 k-points, with a search for the band edges over many further k-points): 51 s on 16 vCPUs (Intel Xeon).", "r²SCAN+SOC single point with independent-particle optics (7 atoms, 147 k-points, 18,375-point k-mesh for the optics, 66 empty bands): 43 min on 32 vCPUs (Intel Xeon).", "r²SCAN single point with independent-particle optics (7 atoms, 147 k-points, 18,375-point k-mesh for the optics, 33 empty bands): 4.8 min on 16 vCPUs (Intel Xeon).", "r²SCAN single point with independent-particle optics (7 atoms, 100 k-points, 33 empty bands, k·p interpolation between the k-points): 2.0 min on 4 vCPUs (Intel Xeon).", "Together these used 25 vCPU-hours."]}}